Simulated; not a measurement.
{"formula": "Ba3Al4O9", "space_group": "P-1", "property": "point defect", "of": {"defect": "Si on Al's site", "site": ["Al", "2i", 0.2607, 0.7221, 0.433]}, "method": {"name": "DD-RSH-CAM supercell at one k-point, with the atoms held where r²SCAN left them after a search in PBEsol, and corrected for its size", "program": "VASP 6.6.1, with our DFT code for the band gap and the permittivities, and pydefect 0.10.1 for the correction", "known_error": "Seventeen donors' levels were 0.19 eV from measured ones on average, but the six deeper than 0.1 eV were 0.4 off and the worst 1.7."}, "notes": ["Only the nearest neighbours are listed, so longer bonds may be left out.", "In our tests on nine oxides of Zn, Cd or main-group metals, DD-RSH-CAM's gap was always wider than the measured one, by 0.7 eV on average. So this gap may be too wide, and levels may lie nearer one edge or both than is given.", "The remaining notes are on the crystal's structure and ground state.", "The gap in r²SCAN is typically 20 to 30% too narrow, by our tests."], "caution": "Some of these results are doubtful; see the notes after them.", "structure": {"cell": {"a": 6.934, "b": 8.154, "c": 9.764, "alpha": 85.05, "beta": 73.61, "gamma": 73.7}, "sites": [["Ba", "2i", 0.0485, 0.0545, 0.1945], ["Ba", "2i", 0.1764, 0.5607, 0.1523], ["Ba", "2i", 0.3032, 0.2176, 0.4627], ["Al", "2i", 0.2607, 0.7221, 0.433], ["Al", "2i", 0.3338, 0.5581, 0.7323], ["Al", "2i", 0.414, 0.1848, 0.8057], ["Al", "2i", 0.4339, 0.8225, 0.9112], ["O", "2i", 0.0386, 0.7902, 0.371], ["O", "2i", 0.2044, 0.6995, 0.6196], ["O", "2i", 0.2317, 0.382, 0.7913], ["O", "2i", 0.2809, 0.0292, 0.8796], ["O", "2i", 0.2953, 0.6813, 0.8825], ["O", "2i", 0.3101, 0.2308, 0.1939], ["O", "2i", 0.3985, 0.5183, 0.3546], ["O", "2i", 0.4162, 0.7982, 0.0947], ["O", "2i", 0.4236, 0.8656, 0.3731]], "relaxed_in": "r²SCAN", "starting_structure": "a guess, made by putting other elements into another crystal's structure, and relaxing or resizing it with learned potentials"}, "values": {"host_band_gap_eV": 7.47, "stable_charges": [1, 0], "further_charges_may_be_stable": true, "transition_levels": [{"charges": "+1/0", "above_valence_band_eV": 6.55, "below_conduction_band_eV": 0.92}]}, "ground_state": {"method": "r²SCAN", "program": "our DFT code", "energy_above_hull_meV_per_atom": 0, "magnetic_order": "none"}, "notes_on_the_results": {"notes": ["Charges from +1 to −1 were calculated, in a supercell of 96 atoms whose images lie 12.1 Å apart. There, at one mean-value k-point, away from Γ, VASP relaxed 14 defect structures with PBEsol, and then, with r²SCAN, the best at each charge that the defect held. A relaxation stops, often at its first step in the second functional, once it is predicted to gain under 4 meV more in the first or 8 meV in the second, and that gain is counted. One that runs out of steps may have up to 50 meV left. The size correction (after Kumagai and Oba) uses a static permittivity of 8.7 to 10.1 by axis. Of three sites it is on the one that is lowest at a charge of +1, by 0.20 and 0.27 eV in PBEsol. Its other charges were started only there, and on another site its levels may differ. Of the four sites that Al has, only three were calculated.", "VASP then ran DD-RSH-CAM on three of the defect's structures and on the perfect cell, with the atoms held. Those are the states that were stable in r²SCAN or might become so, and the hybrid hasn't tested any other charge. The valence-band top is the perfect cell's highest level, moved by r²SCAN's step from its k-point to the true top, and the gap of 7.5 eV is DD-RSH-CAM's by our DFT code. DD-RSH-CAM's share of exact exchange falls from 100% at short range to 34% at long range, which is the inverse of the crystal's electronic permittivity, and is half way between at 0.4 Å.", "As the Fermi level rises through the gap, the defect's charge goes from +1 to 0. (+1/0) lies 6.55 eV above the valence-band top and 0.92 eV below the conduction-band bottom. No negative state was found to be stable in the gap (but no starting structure put a second electron into the first one's distortion).", "Counting from the valence-band top, the study from r²SCAN's energies, in HSE06's gap of 5.4 eV, has (+1/0) at 4.75 eV. That puts (+1/0) 0.66 eV below HSE06's conduction-band bottom. That study's energy at a charge of 0 isn't plain r²SCAN's, whose self-interaction tends to spread a carrier. The trapped electron's energy is taken from its orbital, as calculated in the same structure without that carrier. Not all of that study's levels are settled.", "At a charge of +1, it has 4 O at 1.61 to 1.66 Å, where Al had 4 O at 1.74 to 1.80 Å. At a charge of 0, with one unpaired electron and 54% of the atoms' spin on two Ba, it has 4 O at 1.61 to 1.67 Å, where Al had 4 O at 1.74 to 1.80 Å.", "At a charge of −1, DD-RSH-CAM leaves a force of 0.8 eV/Å, net of any in the perfect cell, on an atom of a localised state that misses being stable by 0.10 eV, so that state might gain up to some tenths of an eV by relaxing. With self-interaction taken out, the study in r²SCAN traps an electron 0.66 eV from the conduction-band bottom, at a charge of 0. Methods can differ by half an eV or more on such a carrier, even on one structure."]}, "run_times": {"this_property": ["Our DFT code, r²SCAN DFPT permittivity and Born charges with their ground state (32 atoms, 24 k-points, further k-points of its own for the field's response): 42 s on 16 vCPUs (AMD EPYC).", "Our DFT code, RPA@r²SCAN dielectric matrix at one q-point with its ground state (32 atoms, 2 k-points, 2,121 empty bands, 100 eV screening cutoff): 2.3 min on 16 vCPUs (AMD EPYC).", "Our DFT code, DD-RSH-CAM single point (32 atoms, 12 k-points): 2.2 min on 16 vCPUs (AMD EPYC).", "Our DFT code, DD-RSH-CAM's screened stand-in single point with band energies (32 atoms, 12 k-points, bands at 1 k-point): 3.2 min on 16 vCPUs (AMD EPYC).", "Our DFT code, r²SCAN single point (32 atoms, 24 k-points): 9 s on 16 vCPUs (AMD EPYC).", "Our DFT code, HSE06 single point with band energies (32 atoms, 12 k-points, bands at 1 k-point): 2.8 min on 16 vCPUs (AMD EPYC).", "Our DFT code, r²SCAN single point with band energies (32 atoms, 48 k-points, bands at 4 k-points): 15 s on 16 vCPUs (AMD EPYC).", "Our DFT code, r²SCAN DFPT Γ-point phonons, permittivity and Born charges with their ground state (32 atoms, 24 k-points, further k-points of its own for the field's response): 89 s on 16 vCPUs (AMD EPYC).", "pydefect, finite-size charge corrections, 22 runs: 2 to 4 s each on 4 vCPUs, summing to 61 s.", "Its runs, timed or not, include those on the perfect crystal, and the semilocal search for the defect's structures."]}}